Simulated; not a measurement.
{"formula": "Au2Zn8Ga", "space_group": "C2/m", "property": "relaxed structure and formation energy", "method": {"name": "r²SCAN", "program": "dft", "known_error": "On alloys and other crystals with few anions or none in our tests, it missed measured formation enthalpies by 0.05 eV per atom and volumes by 1.5% on average. Its competing phases and elements may have used any of our builds. Put on one zero, their energies agreed within 0.13 meV per atom in nine of ten, but about one magnetic run in fifty ended in another state."}, "notes": ["A learned potential took the relaxation's first steps, and DFT finished it. No distortion of lower symmetry was looked for, except any that an order of spins or orbitals brings, so the crystal may be unstable against one.", "The values with spin–orbit coupling rest on a further run, with no atom moved. All the others leave it out.", "The hull is built from a list of measured and predicted phases of these elements, in the same method. Most of those were relaxed by a learned potential and then loosely by DFT, which in a few left the potential's cell as it was.", "In our tests the cohesive energies of 22 transition metals missed by 0.4 eV per atom on average, and a compound carries its elements' errors in proportion.", "The states at the Fermi level are averaged over about 0.1 eV.", "A label such as Zn1 counts that element's sites, in the structure's order.", "The formation energy is relative to fcc Au, hcp Zn and α-Ga.", "Our list of phases has no other structure of this formula, so none was compared."], "structure": {"cell": {"a": 13.63, "b": 3.838, "c": 6.542, "beta": 100.54}, "sites": [["Au", "4i", 0.2747, 0, 0.3324], ["Zn", "4i", 0.0941, 0, 0.4752], ["Zn", "4i", 0.1785, 0, 0.9244], ["Zn", "4i", 0.3606, 0, 0.7853], ["Zn", "4i", 0.4615, 0, 0.2762], ["Ga", "2a", 0, 0, 0]], "relaxed_in": "r²SCAN", "before_relaxation": {"source": "a calculated one from the Alexandria database", "space_group": "C2/m", "cell": {"a": 13.724, "b": 3.831, "c": 6.848, "beta": 100.04}, "sites": [["Au", "4i", 0.2742, 0, 0.3332], ["Zn", "4i", 0.0948, 0, 0.4748], ["Zn", "4i", 0.1799, 0, 0.9237], ["Zn", "4i", 0.3619, 0, 0.7911], ["Zn", "4i", 0.4614, 0, 0.2783], ["Ga", "2a", 0, 0, 0]]}}, "values": {"formation_energy_eV_per_atom": -0.066, "energy_above_hull_meV_per_atom": 65, "cohesive_energy_eV_per_atom": 2.02, "band_gap_eV": 0.0, "states_at_fermi_level_per_eV_per_atom": 0.27, "unenhanced_sommerfeld_coefficient_mJ_per_K2_per_mol_of_atoms": 0.63, "density_g_per_cm3": 9.74, "volume_Å3_per_atom": 15.3, "magnetic_order": "none", "formation_energy_with_spin_orbit_eV_per_atom": -0.072, "band_gap_with_spin_orbit_eV": 0.0, "states_at_fermi_level_with_spin_orbit_per_eV_per_atom": 0.26, "dimensions_of_bonding": 3, "is_polar": false, "nearest_neighbours_Å": {"Zn–Zn": 2.53, "Zn–Ga": 2.57, "Au–Zn": 2.64}, "neighbours": {"Au": "10 Zn at 2.64 to 2.98 Å and 2 Au at 3.08 Å [cuboctahedron]", "Zn1": "8 Zn at 2.64 to 2.95 Å, 3 Au (2 at 2.76 and 1 at 2.79 Å) and 1 Ga at 3.14 Å [cuboctahedron]", "Zn2": "1 Ga at 2.57 Å, 3 Au (2 at 2.70 and 1 at 2.75 Å) and 8 Zn at 2.79 to 2.95 Å [cuboctahedron]", "Zn3": "7 Zn (6 at 2.53 to 2.82 and 1 at 3.25 Å), 3 Au (2 at 2.68 and 1 at 2.98 Å) and 2 Ga at 2.88 Å [cuboctahedron]", "Zn4": "9 Zn at 2.53 to 3.25 Å, 1 Au at 2.64 Å and 2 Ga at 2.75 Å [cuboctahedron]", "Ga": "12 Zn at 2.57 to 3.14 Å [distorted cuboctahedron]"}, "shortest_distances_of_other_pairs_Å": {"Ga–Ga": 3.84, "Au–Ga": 3.97}, "lowest_mixture_of_other_formulas": [{"formula": "AuZn3", "space_group": "Pm-3n", "share_of_atoms": 0.727, "formation_energy_eV_per_atom": -0.18, "structure_is_from": "the Materials Project"}, {"formula": "Zn", "share_of_atoms": 0.182}, {"formula": "Ga", "share_of_atoms": 0.091}], "energy_above_that_mixture_meV_per_atom": 65}, "notes_on_the_results": {"notes": ["No lower state came from starting with parallel spins."]}, "run_times": {"relaxation_and_ground_state": ["The learned potential PET-MAD, first guess at the structure, which DFT may not use (11 atoms): 12 s on 4 vCPUs (AMD EPYC).", "r²SCAN single point, 2 runs (11 atoms): 14 s (72 k-points, spin-polarised) and 18 s (192 k-points, light settings) on 4 vCPUs (AMD EPYC).", "r²SCAN single point, 3 runs (11 atoms): from 9 s (192 k-points, spin-polarised, light settings) to 15 s (600 k-points) on 16 vCPUs (AMD EPYC), summing to 33 s.", "r²SCAN relaxation, 2 runs (11 atoms): 18 s (240 k-points, 6 steps) and 24 s (600 k-points, 5 steps) on 16 vCPUs (AMD EPYC).", "r²SCAN single point with band energies (11 atoms, 270 k-points, bands at 366 k-points): 16 s on 16 vCPUs (AMD EPYC).", "r²SCAN single point with density of states (11 atoms, 135 k-points, 1,080-point k-mesh for the density of states): 19 s on 16 vCPUs (AMD EPYC).", "r²SCAN+SOC single point with density of states (11 atoms, 135 k-points, 1,080-point k-mesh for the density of states): 47 s on 16 vCPUs (AMD EPYC).", "Together these used 45 vCPU-minutes."]}}